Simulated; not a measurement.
{"series": "CH3N(CH3)CH2CH* → N(CH3)2* + CH2CH*, on the clean faces of conductors", "what_changes": "the face", "about": "These values are gathered from the members' own records, and the series may have further members that aren't given here. A pair of members is compared in the methods that have both. The methods disagree on it if two put it in opposite orders, each by more than any stated margin, and it's otherwise too close to tell if one is within that margin. Signs are counted likewise. A percentage is null where the mean size is within the margin. Agreement between methods doesn't show that they're right.", "quantities": [{"quantity": "the reaction's energy, in eV", "methods_and_checks": ["Plane-wave PAW DFT. rev-vdW-DF2 made the structures and vibrations, from starts that learned potentials proposed, and r²SCAN+rVV10, optB88-vdW and RPBE are single points on those structures. optB88-vdW is close kin to rev-vdW-DF2, so their agreement shows little, and RPBE has no dispersion, so it binds large fragments too weakly. A star marks what is adsorbed. Each fragment is alone in its cell on a clean face, where a film that grows is crowded and rough. Energies are electronic, with no zero-point energy unless they say so. Against 9 binding energies of H, O and small molecules on Ru, Rh and Ir, derived from measurements, the mean absolute error was 0.33 eV (29% of the mean size) in rev-vdW-DF2, 0.49 (43%) in r²SCAN+rVV10, 0.33 (29%) in optB88-vdW and 0.29 (25%) in RPBE. In rev-vdW-DF2, all of them were too strong. RPBE's error is mostly that of NH₃ and two alkanes, which it binds too weakly or not at all. In rev-vdW-DF2, 7 differences between them of over 0.2 eV (0.61 on average) were 25% off, and 100% had the right sign. So rev-vdW-DF2 missed our pass mark (0.2 eV and 25%, with differences under 50% off and 85% right in sign). Trends between faces are barely tested. No measured case had a halogen, a precursor or a large ligand, or was on Mo or a compound."], "members": [{"member": "CoSi₂(111)", "rev-vdW-DF2": 0.1, "r²SCAN+rVV10": -0.05, "optB88-vdW": 0.14, "RPBE": 0.07}, {"member": "NiSi(010)", "rev-vdW-DF2": -0.42, "r²SCAN+rVV10": -0.57, "optB88-vdW": -0.39, "RPBE": -0.25}], "agreement": {"margin": 0.05, "all methods but RPBE": {"on_each_member's_sign": {"agree": 1, "disagree": 0, "too_close_to_tell": 1}, "on_each_pair's_order": {"agree": 1, "disagree": 0}}, "all methods": {"on_each_member's_sign": {"agree": 1, "disagree": 0, "too_close_to_tell": 1}, "on_each_pair's_order": {"agree": 1, "disagree": 0}}, "r²SCAN+rVV10 against rev-vdW-DF2": {"on_each_member's_sign": {"agree": 1, "disagree": 0, "too_close_to_tell": 1}, "on_each_pair's_order": {"agree": 1, "disagree": 0}, "mean_difference": -0.15, "mean_absolute_difference_as_percent_of_the_mean_size": 57.7, "mean_absolute_difference_in_changes_between_members_as_percent_of_their_mean_size": 0.0}, "optB88-vdW against rev-vdW-DF2": {"on_each_member's_sign": {"agree": 2, "disagree": 0}, "on_each_pair's_order": {"agree": 1, "disagree": 0}, "mean_difference": 0.035, "mean_absolute_difference_as_percent_of_the_mean_size": 13.5, "mean_absolute_difference_in_changes_between_members_as_percent_of_their_mean_size": 1.9}, "RPBE against rev-vdW-DF2": {"on_each_member's_sign": {"agree": 2, "disagree": 0}, "on_each_pair's_order": {"agree": 1, "disagree": 0}, "mean_difference": 0.07, "mean_absolute_difference_as_percent_of_the_mean_size": 38.5, "mean_absolute_difference_in_changes_between_members_as_percent_of_their_mean_size": 38.5}}}, {"quantity": "the barrier, as the rise from the reactants to the highest of them, the top and the products, in eV", "methods_and_checks": ["Plane-wave PAW DFT. rev-vdW-DF2 made the structures and vibrations, from starts that learned potentials proposed, and r²SCAN+rVV10, optB88-vdW and RPBE are single points on those structures. optB88-vdW is close kin to rev-vdW-DF2, so their agreement shows little, and RPBE has no dispersion, so it binds large fragments too weakly. A star marks what is adsorbed. Each fragment is alone in its cell on a clean face, where a film that grows is crowded and rough. Energies are electronic, with no zero-point energy unless they say so. Against 15 barriers of small molecules on Ru, Rh, Ir and NiAl, derived from measurements (three are those of functionals that match molecular beams, one of them RPBE), the mean absolute error was 0.41 eV (46% of the mean size) in rev-vdW-DF2, 0.50 (55%) in r²SCAN+rVV10, 0.35 (39%) in optB88-vdW and 0.16 (18%) in RPBE. On average rev-vdW-DF2 put the 7 from the gas 0.56 eV (77%) too low, the 5 splittings on the surface 0.29 eV (31%) too low and the 3 recombinations 0.28 eV (22%) too high. In rev-vdW-DF2, 29 differences between them of over 0.2 eV (0.87 on average) were 58% off, and 86% had the right sign. So rev-vdW-DF2 missed our pass mark (0.2 eV and 25%, with differences under 50% off and 85% right in sign). RPBE met it. Trends between faces are barely tested. No measured case had a halogen, a precursor or a large ligand, or was on Mo or a silicide."], "members": [{"member": "CoSi₂(111)", "note": "In DFT a rough band between a minimum of the reactants and one of the products showed no saddle above both, so the top is the highest minimum on it.", "rev-vdW-DF2": 0.92, "r²SCAN+rVV10": 0.94, "optB88-vdW": 0.81, "RPBE": 0.8}, {"member": "NiSi(010)", "rev-vdW-DF2": 0.9, "r²SCAN+rVV10": 0.95, "optB88-vdW": 0.85, "RPBE": 0.99}], "agreement": {"margin": 0.05, "all methods but RPBE": {"on_each_member's_sign": {"agree": 2, "disagree": 0}, "on_each_pair's_order": {"agree": 0, "disagree": 0, "too_close_to_tell": 1}}, "all methods": {"on_each_member's_sign": {"agree": 2, "disagree": 0}, "on_each_pair's_order": {"agree": 0, "disagree": 0, "too_close_to_tell": 1}}, "r²SCAN+rVV10 against rev-vdW-DF2": {"on_each_member's_sign": {"agree": 2, "disagree": 0}, "on_each_pair's_order": {"agree": 0, "disagree": 0, "too_close_to_tell": 1}, "mean_difference": 0.035, "mean_absolute_difference_as_percent_of_the_mean_size": 3.8, "mean_absolute_difference_in_changes_between_members_as_percent_of_their_mean_size": null}, "optB88-vdW against rev-vdW-DF2": {"on_each_member's_sign": {"agree": 2, "disagree": 0}, "on_each_pair's_order": {"agree": 0, "disagree": 0, "too_close_to_tell": 1}, "mean_difference": -0.08, "mean_absolute_difference_as_percent_of_the_mean_size": 8.8, "mean_absolute_difference_in_changes_between_members_as_percent_of_their_mean_size": null}, "RPBE against rev-vdW-DF2": {"on_each_member's_sign": {"agree": 2, "disagree": 0}, "on_each_pair's_order": {"agree": 0, "disagree": 0, "too_close_to_tell": 1}, "mean_difference": -0.015, "mean_absolute_difference_as_percent_of_the_mean_size": 11.5, "mean_absolute_difference_in_changes_between_members_as_percent_of_their_mean_size": null}}}]}